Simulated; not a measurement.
{"film": "amorphous In–Ga oxide (In:Ga = 1:5)", "defect": "an oxygen vacancy", "method": "Plane-wave PAW DFT in VASP 6.6.1, with the potentials In_d, Ga_d_GW, Zn, O and H, at 450 eV, in a periodic amorphous cell of about 72 metal atoms, made self-consistent at the one k-point (¼, ¼, ¼). Each run begins with a rough one in PBEsol, which in a charged cell gives a BRMIX warning, as it starts from neutral atoms. Every run is a single point at a structure that r²SCAN relaxed in our DFT code, in a cell that a learned potential had quenched. A defect's structure is a minimum from a search about one site. It needn't be the lowest there, nor its charge the stable one. The cell has one defect for about 100 O, and a uniform background cancels any charge. Its O are matched to the perfect film's by the least movement, which also names any vacant site, and a distance from the defect is from the nearest of that site and its H. r²SCAN and LAK are meta-GGAs, and HSE06 is a screened hybrid. A quadrupole coupling, as NMR sees it, is C_Q = eQV_zz/h, where V_zz is the largest principal value in size of the electric field gradient at the nucleus, with the atoms at rest and no spin. η is that tensor's asymmetry, from 0 to 1, and near 1 the sign of C_Q means little. Q is 2.85783 for ²H, −25.58 for ¹⁷O, 772 for ¹¹⁵In, 107 for ⁷¹Ga and 122 for ⁶⁷Zn, in mb (Pyykkö, Mol. Phys. 116, 1328, 2018), the last good to 8%. The cores are frozen, so their polarisation is left out. The atoms described are any H, any hydroxyl's O, the nearest metal to any H on metal and, where electrons are trapped, the nearby metal or pair of metals whose spheres gain most s electrons in r²SCAN. Beside an H, those must also match the metals that hold the electrons in our DFT code. If that leaves no O or no metal, the most changed one is added, which is that within 4 Å whose 1s level the defect moves most, up or down. In, Ga and Zn count as bonded to O within 2.65, 2.35 and 2.5 Å, and to H within 2.45, 2.2 and 2.25, and H to O within 1.3.", "film's_making": "The film is modelled by 8 cubic, periodic and stoichiometric cells of 180 atoms, with no surface and no hydrogen of their own. A learned potential cooled each from a melt, at 10 K/ps from 1,900 to 700 K, at no pressure. r²SCAN relaxed the cells to zero pressure, though a cube keeps a shear stress of about 1 GPa, and aged them: it put a vacancy (neutral, and +2) or a proton at each O, or a hydride beside each metal atom, relaxed, undid that and relaxed again, and kept any form that was over 0.04 eV lower with no O–O or metal–metal bond. A wider search can still find lower ones. A sputtered or ALD film isn't made so, and its structure may differ.", "known_errors": "Against PySCF's r²SCAN with all electrons in 11 small molecules, the gradients at In, Ga and Zn were on average 10 to 12% too small with the usual potentials, and 2 to 4% with semicore ones, which free the next s and p shells. With either they were about 4% too small at O, and 3% too large at H. In four cells of amorphous InGaZnO₄, semicore potentials raised In's by 10%, Ga's by 9% and Zn's by 4%. No value here is corrected for that. In five defects' cells with the usual potentials, a cutoff of 600 eV or four k-points moved an element's in r²SCAN by under 1% on average. No larger cell was tried, and no second code has repeated a film.", "lab_check": "Against seven measured couplings of Zn, Ga and O in crystalline oxides and hydroxides, r²SCAN's median miss was 20%, which misses our bar of 15%, LAK's 20% and HSE06's 18%. r²SCAN's were 20 to 26% too small at three Ga, 43% at the one Zn, and up to 17% too large at three O. With semicore potentials, which we tried afterwards, its median miss was 18%. We found none at In or H, or in a film.", "series": "Quadrupole couplings: oxygen vacancies in amorphous In–Ga oxide (In:Ga = 1:5)", "cell": {"name": "cell 3, site 151", "atoms_with_no_defect": "In12 Ga60 O108", "side_Å": 13.06, "film's_density_g/cm³": 5.5}, "charge": "0", "metals_about_the_vacant_site_in_the_perfect_film": "Ga3", "atoms_within_4_Å_of_the_defect_or_described_below,_by_their_numbers_in_this_cell,_xyz_in_Å": "the vacant site: 0.00 0.00 0.00; Ga 33: -0.97 1.10 0.44; Ga 29: 1.33 0.92 -0.30; Ga 53: -0.40 -1.54 1.66; O 138: -1.27 0.11 1.97; O 162: -0.75 -2.53 0.20; O 127: 2.21 0.03 -1.65; O 82: 1.29 -1.29 2.21; O 131: 2.20 1.46 1.30; O 154: -2.73 1.17 -0.31; O 116: 1.18 2.61 -1.22; O 151: -0.76 2.99 0.67; O 144: -0.90 1.36 -2.94; In 10: 1.40 0.61 3.10; Ga 27: -2.43 1.93 -2.01; Ga 40: 0.36 -3.64 -0.75; O 150: 1.83 -2.87 -1.60; Ga 55: 0.85 2.24 -2.95", "nuclei": [{"nucleus": "¹⁷O of atom 150", "is": "the most changed O within 4 Å", "neighbours_(and_how_many_O_each_metal_has)": "Ga at 1.86 Å (4 O), Ga at 1.93 Å (5 O), In at 2.06 Å (5 O)", "from_the_defect_Å": 3.76, "in_the_perfect_film": "Ga at 1.86 Å (4 O), Ga at 1.86 Å (4 O), In at 2.13 Å (5 O)", "moved_from_there_Å": 0.29, "in_the_perfect_film_in_r²SCAN": {"C_Q_MHz": 5.87, "η": 0.25}, "C_Q_MHz": {"r²SCAN": 5.07, "LAK": 4.63, "HSE06": 5.31}, "η": {"r²SCAN": 0.18, "LAK": 0.22, "HSE06": 0.17}}, {"nucleus": "⁷¹Ga of atom 29", "is": "a metal with a share of the trapped electrons", "neighbours": "O at 1.84, 1.90 and 1.94 Å; nearest metal Ga at 2.42 Å", "from_the_defect_Å": 1.64, "in_the_perfect_film": "O at 1.81, 1.83, 1.84 and 1.90 Å; nearest metal Ga at 3.04 Å", "moved_from_there_Å": 0.33, "s_electrons_gained_in_r²SCAN": 0.09, "in_the_perfect_film_in_r²SCAN": {"C_Q_MHz": -17.1, "η": 0.97}, "C_Q_MHz": {"r²SCAN": -20.3, "LAK": -21.2, "HSE06": -21.3}, "η": {"r²SCAN": 0.68, "LAK": 0.71, "HSE06": 0.7}}, {"nucleus": "⁷¹Ga of atom 33", "is": "a metal with a share of the trapped electrons", "neighbours": "O at 1.85, 1.91 and 1.92 Å; nearest metal Ga at 2.42 Å", "from_the_defect_Å": 1.53, "in_the_perfect_film": "O at 1.81, 1.81, 1.85 and 1.86 Å; nearest metal Ga at 2.79 Å", "moved_from_there_Å": 0.37, "s_electrons_gained_in_r²SCAN": 0.09, "in_the_perfect_film_in_r²SCAN": {"C_Q_MHz": -16.7, "η": 0.2}, "C_Q_MHz": {"r²SCAN": 24.9, "LAK": 25.4, "HSE06": 25.5}, "η": {"r²SCAN": 0.61, "LAK": 0.68, "HSE06": 0.65}}], "other_atoms_within_4_Å": {"columns": "the atom (and its neighbours), its distance from the defect in Å, C_Q in MHz in the perfect film in r²SCAN, the same here in r²SCAN, LAK and HSE06, and η here in r²SCAN", "rows": ["Ga 53 (4 O, was 5 O) 2.30 -14.8 23.6 23.8 24.5 0.64", "O 138 (InGa2) 2.35 -1.61 2.69 2.50 2.81 0.39", "O 162 (Ga3) 2.65 4.99 4.34 4.03 4.49 0.82", "O 127 (InGa2) 2.76 5.66 5.24 4.91 5.42 0.63", "O 82 (InGa2) 2.87 5.99 5.40 5.11 5.55 0.48", "O 131 (InGa2) 2.94 -5.58 5.09 4.79 5.28 0.97", "O 154 (Ga3) 2.98 5.38 5.80 5.51 5.92 0.64", "O 116 (Ga3) 3.12 6.38 6.06 5.68 6.23 0.72", "O 151 (Ga3) 3.16 4.20 4.59 4.40 4.70 0.65", "O 144 (Ga3) 3.36 6.20 6.05 5.66 6.26 0.12", "In 10 (5 O) 3.45 254 234 231 245 0.61", "Ga 27 (4 O) 3.69 -17.5 -16.4 -16.3 -16.9 0.41", "Ga 40 (4 O) 3.73 -14.8 -18.3 -18.2 -19.0 0.84", "Ga 55 (4 O) 3.80 -23.7 -26.5 -26.6 -27.8 0.28"]}, "run_times": ["r²SCAN ground state, with core levels and field gradients, in VASP, 2 runs (179 to 180 atoms): 630 to 642 s each on 16 vCPUs (AMD EPYC, Intel Xeon).", "LAK ground state, with core levels and field gradients, in VASP (179 atoms): 841 s on 16 vCPUs (AMD EPYC).", "HSE06 ground state, with core levels and field gradients, in VASP (179 atoms): 3,321 s on 16 vCPUs (Intel Xeon)."]}